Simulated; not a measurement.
{"formula": "AuSnGeTe3", "space_group": "P2_1/m", "property": "Mössbauer parameters", "of": {"nucleus": "197Au"}, "method": {"name": "r²SCAN+rVV10", "program": "dft", "known_error": "Those of linear gold(I) were 11 to 38% too small, and those of square-planar gold(III) up to 1.9 mm/s off, most of all where the measured one is near zero."}, "notes": ["Spin–orbit coupling is left out, which can move the gradients at and beside Au, Sn and Te. In our tests it moved some heavy elements' by next to nothing, and Bi's in Bi₂Se₃ by over half.", "Where the asymmetry is near 1, the signs and Vzz's axis say little."], "structure": {"cell": {"a": 8.373, "b": 4.318, "c": 9.304, "beta": 99.28}, "sites": [["Au", "2e", 0.1023, 0.25, 0.0076], ["Sn", "2e", 0.1554, 0.25, 0.6915], ["Ge", "2e", 0.6486, 0.25, 0.6419], ["Te", "2e", 0.1181, 0.25, 0.3658], ["Te", "2e", 0.5833, 0.25, 0.319], ["Te", "2e", 0.709, 0.25, 0.9556]], "relaxed_in": "r²SCAN+rVV10", "starting_structure": "a calculated one from the Alexandria database"}, "values": {"sites": {"Au": {"isomer_shift_mm_per_s": null, "quadrupole_splitting_mm_per_s": -2.93, "Vzz_1e21_V_per_m2": -24.6, "asymmetry": 0.88, "Vzz_axis": "along b"}}}, "ground_state": {"method": "r²SCAN+rVV10", "program": "dft", "energy_above_hull_meV_per_atom": 58, "magnetic_order": "none"}, "notes_on_the_results": {"notes": ["The parameters are for atoms at rest. Velocities are for the γ ray of 77.3 keV. The splitting has the sign of eQVzz, for the ground level's tabulated quadrupole moment Q of +547 mb (Stone, IAEA, INDC(NDS)-0833, 2021).", "At Au the isomer shift comes out as +1.44 mm/s.", "By Löwdin's projections in the DFT code, Au's d orbitals hold 9.66 electrons, and dxy + dx²−y² − (dxz + dyz)/2 − dz² is +0.09, with z along the axis of Vzz. These counts move charge from anions to cations, so they compare only between sites with like neighbours, and to about 0.03 electron. A positive imbalance makes Vzz more positive, but uneven p orbitals, which aren't counted, often outweigh it.", "The isomer shift is against a source in Pt, from the density at the nucleus by a straight line that is fitted to the measured shifts of 12 sites. It misses those by nearly a fifth of their range, so the shift isn't given as a value."]}, "run_times": {"this_property": ["r²SCAN+rVV10 single point with electric field gradients (12 atoms, 560 k-points): 67 s on 16 vCPUs (Intel Xeon).", "r²SCAN+rVV10 single point with electric field gradients on a coarser k-mesh as a check (12 atoms, 252 k-points): 71 s on 4 vCPUs (Intel Xeon).", "r²SCAN+rVV10 single point (12 atoms, 252 k-points): 24 s on 16 vCPUs (AMD EPYC).", "Together these used 29 vCPU-minutes."]}}